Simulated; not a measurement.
{"formula": "Ta4PtSi", "space_group": "P4/mcc", "property": "plasma frequency and Fermi velocity", "method": {"name": "r²SCAN", "program": "The DFT code and BoltzTraP2 26.3.1", "known_error": "In our tests on 28 metals, its plasma frequencies missed the measured ones by 13% in the median and were mostly too high, most of all in the magnets Fe and FeSn, at 1.7 and 2.6 times the measured."}, "notes": ["BoltzTraP2 interpolated the bands from 270 irreducible k-points. The sums over the Fermi surface are at 300 K, without spin–orbit coupling. The plasma frequency is Drude's, unscreened. All electrons are taken to have one mean free path λ, which isn't calculated. Correlations that make electrons heavier are left out."], "structure": {"cell": {"a": 6.297, "c": 5.089}, "sites": [["Ta", "8m", 0.1635, 0.3467, 0], ["Pt", "2a", 0, 0, 0.25], ["Si", "2c", 0.5, 0.5, 0.25]], "relaxed_in": "r²SCAN", "starting_structure": "a calculated one from the Alexandria database"}, "values": {"plasma_frequency_eV": 2.63, "rms_fermi_velocity_1e5_m_per_s": 2.23, "resistivity_times_mean_free_path_1e-16_ohm_m2": 17.8, "lowest_plasma_frequency_eV": 2.41, "highest_plasma_frequency_eV": 3.03, "resistivity_times_mean_free_path_along_best_axis_1e-16_ohm_m2": 14.0, "resistivity_times_mean_free_path_along_worst_axis_1e-16_ohm_m2": 20.7}, "ground_state": {"method": "r²SCAN", "program": "dft", "energy_above_hull_meV_per_atom": 64, "magnetic_order": "none"}, "notes_on_the_results": {"notes": ["The plasma frequency is 2.41 eV in the ab plane and 3.03 along c, with a root mean square of 2.63. On their own k-mesh, these sums have 0.90 states per eV and atom at the Fermi level.", "The resistivity times λ is 20.7 × 10⁻¹⁶ Ω m² in the ab plane and 14.0 along c, with a harmonic mean of 17.8."]}, "run_times": {"this_property": ["r²SCAN single point with band energies (12 atoms, 250 k-points, bands at 48 k-points): 17 s on 4 vCPUs (AMD EPYC).", "r²SCAN single point with band energies, 4 runs (12 atoms, 250 k-points): from 8 s (bands at 112 k-points) to 17 s (bands at 320 k-points) on 16 vCPUs (AMD EPYC), summing to 52 s.", "BoltzTraP2, band interpolation and Boltzmann transport, 3 runs (12 atoms, 8 bands): from 3 s (48 irreducible k-points) to 4 s (270 irreducible k-points) on 4 vCPUs (AMD EPYC), summing to 11 s.", "Together these used 16 vCPU-minutes."]}}